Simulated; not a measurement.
{"formula": "Mg2ZnBN3", "space_group": "P6_3/mmc", "property": "large polarons", "method": {"name": "r²SCAN, by Fröhlich's model and Feynman's solution of it, from the band masses, the Born charges and the vibrations at Γ", "program": "dft", "known_error": "In our tests on six simple semiconductors and halides, the electrons' coupling lay within 20% of the value that follows from measurements in five (listed by Devreese, arXiv:cond-mat/0004497) and was half of it in CuCl (whose measured phonon we took from memory), and holes, edges of d or f bands and compounds of Pb, Bi or Po weren't tested."}, "notes": ["Masses are in electron masses, at the polar phonons' energy from each band edge, and α is the Fröhlich coupling. The model leaves out short-range forces, which can trap a carrier whatever its α.", "The remaining notes are on the crystal's structure and ground state.", "The gap in r²SCAN is typically 20 to 30% too narrow, by our tests."], "caution": "Some of these results are doubtful; see the notes after them.", "values": {"electron_frohlich_coupling": 0.792, "electron_polaron_binding_meV": 57, "electron_polaron_mass_m_e": 0.3, "hole_frohlich_coupling": null, "hole_polaron_binding_meV": null, "hole_polaron_mass_m_e": null, "mean_longitudinal_polar_phonon_meV": 72}, "structure": {"cell": {"a": 3.444, "c": 16.479}, "sites": [["Mg", "4f", "1/3", "2/3", 0.1228], ["Zn", "2b", 0, 0, 0.25], ["B", "2a", 0, 0, 0], ["N", "2c", "1/3", "2/3", 0.25], ["N", "4e", 0, 0, 0.0811]], "relaxed_in": "r²SCAN", "starting_structure": "a calculated one, made by putting other elements into a structure from the Materials Project or the Crystallography Open Database and relaxing it with the learned potential PET-OMat"}, "ground_state": {"method": "r²SCAN", "program": "dft", "energy_above_hull_meV_per_atom": 12, "magnetic_order": "none"}, "notes_on_the_results": {"notes": ["ε∞ is 4.40 and ε₀ is 8.38, and 1/ε∞ − 1/ε₀, as a mean over directions, is 0.108. The longitudinal polar modes that screen most lie between 52 and 83 meV.", "Electrons, at Γ: the conductivity mass is 0.26, and α uses ⟨√m⟩² = 0.26. Summed over the polar modes, α is 0.79, and with a mean phonon of 71 meV the length √(ħ/2mω) is 14.2 Å. The polaron is bound by 57.1 meV, and its mass is 0.30.", "Holes, at Γ: by our interpolation, one of their bands is flat, or curves the other way, in some direction, so no mass is given, and the model isn't applied.", "Each band within 0.12 eV of an edge is calculated out to 0.4 Å⁻¹ from it, and interpolated smoothly between the calculated directions. The conductivity mass is from the carriers' mean squared speed in those bands, by Boltzmann's weights. Their kT is set to two fifths of the phonons' energy, so that a parabolic band's current would be carried at that energy.", "For the coupling and the range of masses, a band is taken as a parabola in each direction, which understates α and the polaron's mass where it flattens further out. Where it doesn't reach the phonons' energy, the parabola is fitted where it comes nearest to that, and is rough. In the coupling, a split-off band counts by its Boltzmann factor at 300 K, or is left out if it's over 0.04 eV away and flat in some direction. A polaron's mass is the conductivity mass times the factor that Feynman's whole solution gives for the ellipsoid that best fits its band.", "With so narrow a calculated gap, ε∞ and a light band's mass can be far off, and the polarons' values with them."]}, "run_times": {"this_property": ["r²SCAN DFPT Γ-point phonons, permittivity and Born charges with their ground state (14 atoms, 162 k-points, 432-point k-mesh for the density and further k-points of its own for the field's response): 6 s on one H100 GPU.", "r²SCAN single point with band energies (14 atoms, 98 k-points, bands at 42 k-points): 12 s on 4 vCPUs (Intel Xeon).", "r²SCAN single point with band energies (14 atoms, 98 k-points, bands at 169 k-points): 18 s on 4 vCPUs (Intel Xeon).", "Together these used 2.0 vCPU-minutes and 6 s of an H100."]}}